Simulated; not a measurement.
{"formula": "Ba3MgPtO6", "space_group": "R-3c", "property": "quasiparticle band gap", "method": {"name": "G₀W₀ from r²SCAN, without phonons or spin–orbit coupling, but for the values that name the coupling", "program": "dft", "known_error": "In our tests on nine compounds of Fe, Co, Ni, Ru or Pt without moments, whose gaps are under 3 eV, G₀W₀ from r²SCAN missed the measured gap by 0.25 eV on average, and was usually too wide."}, "notes": ["For the gap with spin–orbit coupling, each band edge is moved as the coupling moves it in r²SCAN.", "Excitons absorb light below this gap: by some tens of meV in a covalent semiconductor, by up to several tenths of an eV in an oxide, and by 1 to 4 eV where molecular ions or separate groups, such as NO₂⁻ or VO₄³⁻, hold them.", "The DFT code gives the quasiparticle levels, and our own scripts extrapolate them in plane waves and k-points and interpolate them onto a denser mesh of k-points.", "Coordinates of k are in the reciprocal axes of the conventional cell."], "structure": {"cell": {"a": 10.156, "c": 11.356}, "sites": [["Ba", "18e", 0.3633, 0, 0.25], ["Mg", "6a", 0, 0, 0.25], ["Pt", "6b", 0, 0, 0], ["O", "36f", 0.0172, 0.1619, 0.3836]], "relaxed_in": "r²SCAN", "starting_structure": "a guess, made by putting other elements into another crystal's structure, and relaxing or resizing it with learned potentials"}, "values": {"band_gap_eV": 4.78, "gap_type": "indirect, but nearly direct", "valence_top_at": "zone-boundary point k = (0.5, 0.5, 0)", "conduction_bottom_at": "near k = (0.33, 0, 0.13)", "least_direct_gap_eV": 4.83, "least_direct_gap_at": "Γ", "numerical_error_eV": 0.06, "quasiparticle_weight_at_valence_top": 0.76, "quasiparticle_weight_at_conduction_bottom": 0.8, "gap_between_the_same_states_in_r²SCAN_eV": 3.09, "gap_between_the_same_states_with_bare_exchange_eV": 12.8, "band_gap_with_spin_orbit_eV": 4.68, "gap_type_with_spin_orbit": "indirect", "conduction_bottom_with_spin_orbit_at": "Γ", "least_direct_gap_with_spin_orbit_eV": 4.75}, "ground_state": {"method": "r²SCAN", "program": "dft", "energy_above_hull_meV_per_atom": 0, "band_gap_eV": 3.09, "band_gap_with_spin_orbit_eV": 2.98, "magnetic_order": "none"}, "notes_on_the_results": {"notes": ["Other k-points, in another valley or along a flat band, lie so near an edge in energy that whether the gap is direct is too close to tell. Taken at face value, the valence band is 0.03 eV lower at Γ than at the zone-boundary point k = (0.5, 0.5, 0), and the conduction band is 0.03 eV higher at a point near k = (0, 0.25, 0.5) than at a point near k = (0.33, 0, 0.13).", "On 16 k-points, with the screening and the empty bands cut off at 100 eV, G₀W₀'s gap is an unconverged 4.69 eV. Extrapolating the mesh, from 8 and 16 points, changes that by 0.00 eV. Extrapolating the basis, by runs with harder PAW files and cutoffs of up to 260 eV on a coarser mesh, and by a remainder that is fitted to higher cutoffs in small cells, changes it by +0.10 eV. An edge lies between the mesh's points, where the correction is interpolated. The numerical error is about ±0.06 eV, mostly from the basis."]}, "run_times": {"this_property": ["G₀W₀@r²SCAN quasiparticle energies with their ground state, 3 runs (22 atoms): from 23 s (4 k-points, 862 bands, 100 eV screening cutoff) to 65 s (4 k-points, 920 bands, 105 eV screening cutoff) on 4 vCPUs (Intel Xeon), summing to 2.4 min.", "G₀W₀@r²SCAN quasiparticle energies with their ground state, 2 runs (22 atoms): 24 s (16 k-points, 862 bands, 100 eV screening cutoff) and 48 s (4 k-points, 1,721 bands, 165 eV screening cutoff) on 16 vCPUs (Intel Xeon).", "G₀W₀@r²SCAN quasiparticle energies with their ground state (22 atoms, 4 k-points, 3,313 bands, 260 eV screening cutoff): 43 s on 60 vCPUs (Intel Xeon).", "r²SCAN single point with band energies, 2 runs (22 atoms, 32 k-points): 11 s (bands at 2 k-points) and 11 s (bands at 1 k-point) on 4 vCPUs (Intel Xeon).", "r²SCAN+SOC single point with band energies (22 atoms, 32 k-points, with a search for the band edges over many further k-points): 19 s on 16 vCPUs (Intel Xeon).", "Together these used 78 vCPU-minutes."]}}